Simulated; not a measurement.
{"formula": "Sr3Ag8Zn3", "space_group": "C2/m", "property": "plasma frequency and Fermi velocity", "method": {"name": "r²SCAN", "program": "The DFT code and BoltzTraP2 26.3.1", "known_error": "In our tests on 28 metals, its plasma frequencies missed the measured ones by 13% in the median and were mostly too high, most of all in the magnets Fe and FeSn, at 1.7 and 2.6 times the measured."}, "notes": ["BoltzTraP2 interpolated the bands from 11776 irreducible k-points. The sums over the Fermi surface are at 300 K, without spin–orbit coupling. The plasma frequency is Drude's, unscreened. All electrons are taken to have one mean free path λ, which isn't calculated. Correlations that make electrons heavier are left out."], "values": {"plasma_frequency_eV": 4.3, "rms_fermi_velocity_1e5_m_per_s": 6.48, "resistivity_times_mean_free_path_1e-16_ohm_m2": 18.3, "lowest_plasma_frequency_eV": 3.71, "highest_plasma_frequency_eV": 5.11, "resistivity_times_mean_free_path_along_best_axis_1e-16_ohm_m2": 13.2, "resistivity_times_mean_free_path_along_worst_axis_1e-16_ohm_m2": 23.7}, "structure": {"cell": {"a": 16.673, "b": 4.678, "c": 9.471, "beta": 124.38}, "sites": [["Sr", "2a", 0, 0, 0], ["Sr", "4i", 0.2976, 0, 0.2933], ["Ag", "4i", 0.124, 0, 0.8363], ["Ag", "4i", 0.1307, 0, 0.4157], ["Ag", "4i", 0.3362, 0, 0.9677], ["Ag", "4i", 0.4966, 0, 0.6851], ["Zn", "2c", 0, 0, 0.5], ["Zn", "4i", 0.3309, 0, 0.678]], "relaxed_in": "r²SCAN", "starting_structure": "a calculated one from the Alexandria database"}, "ground_state": {"method": "r²SCAN", "program": "dft", "energy_above_hull_meV_per_atom": 34, "magnetic_order": "none"}, "notes_on_the_results": {"notes": ["The plasma frequency is 5.11 eV along b, 3.96 at 12° from a and 3.71 at 12° from the normal to the ab plane, with a root mean square of 4.30. On their own k-mesh, these sums have 0.37 states per eV and atom at the Fermi level.", "The resistivity times λ is 13.2 × 10⁻¹⁶ Ω m² along b, 21.5 at 15° from a and 23.7 at 15° from the normal to the ab plane, with a harmonic mean of 18.3."]}, "run_times": {"this_property": ["r²SCAN single point with band energies, 30 runs (14 atoms, 144 k-points): from 22 s (bands at 72 k-points) to 84 s (bands at 516 k-points) on 16 vCPUs (AMD EPYC), summing to 26 min.", "BoltzTraP2, band interpolation and Boltzmann transport, 4 runs (14 atoms, 8 bands): from 4 s (72 irreducible k-points) to 12 s (1,412 irreducible k-points) on 4 vCPUs (AMD EPYC), summing to 30 s.", "BoltzTraP2, band interpolation and Boltzmann transport, 2 runs (14 atoms, 8 bands): 39 s (3,958 irreducible k-points) and 7.6 min (11,776 irreducible k-points) on 32 vCPUs (AMD EPYC).", "Together these used 11 vCPU-hours."]}}